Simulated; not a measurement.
{"formula": "Y2(SO4)3", "space_group": "R-3c", "property": "effective masses", "method": {"name": "r²SCAN without spin–orbit coupling or phonons, as the bare bands' conductivity masses, averaged over each edge's carriers at 300 K", "program": "The DFT code and BoltzTraP2 26.3.1"}, "notes": ["A carrier's mass is the harmonic mean over directions.", "The distance to the next band is the least at one k-point, among the states within 0.1 eV of the edge.", "Coordinates of k are in the reciprocal axes of the conventional cell.", "The remaining notes are on the crystal's structure and ground state.", "The gap in r²SCAN is typically 20 to 30% too narrow, by our tests."], "caution": "Some of these results are doubtful; see the notes after them.", "structure": {"cell": {"a": 9.214, "c": 23.754}, "sites": [["Y", "12c", 0, 0, 0.1435], ["S", "18e", 0.2844, 0, 0.25], ["O", "36f", 0.0284, 0.2072, 0.2001], ["O", "36f", 0.0308, 0.2159, 0.9078]], "relaxed_in": "r²SCAN", "starting_structure": "a calculated one from the Materials Cloud three-dimensional crystals database, as copied in the data set Massive Atomic Diversity"}, "values": {"electron_mass_mₑ": 6.0, "electron_masses_by_direction_mₑ": {"in the ab plane": 7.3, "along c": 4.3}, "electron_density_of_states_mass_mₑ": 13, "effective_density_of_conduction_states_at_300_K_per_cm3": 1.1e+21, "conduction_bottom_at": "near k = (0.22, 0.22, 0)", "distance_to_the_next_conduction_band_eV": 0.0, "hole_mass_mₑ": 9.3, "hole_masses_by_direction_mₑ": {"in the ab plane": 9.8, "along c": 8.4}, "hole_density_of_states_mass_mₑ": 9.1, "effective_density_of_valence_states_at_300_K_per_cm3": 6.9e+20, "valence_top_at": "Γ", "distance_to_the_next_valence_band_eV": 0.0}, "ground_state": {"method": "r²SCAN", "program": "dft", "energy_above_hull_meV_per_atom": 0, "magnetic_order": "none"}, "notes_on_the_results": {"notes": ["HSE06 puts the conduction bottom at Γ, so the electrons' masses may differ from these."], "on_the_method": {"known_error": "We have no test on bands as narrow as its electrons' and holes', whose masses depend strongly on the functional, and whose real carriers often hop as small polarons."}}, "run_times": {"this_property": ["r²SCAN single point with band energies, 5 runs (34 atoms, 16 k-points): from 9 s (bands at 16 k-points) to 87 s (bands at 320 k-points) on 16 vCPUs (AMD EPYC), summing to 4.6 min.", "r²SCAN single point with band energies (34 atoms, 16 k-points, bands at 1 k-point): 13 s on 4 vCPUs (AMD EPYC).", "BoltzTraP2, band interpolation and Boltzmann transport (34 atoms, 21 bands, 343 irreducible k-points): 6 s on 4 vCPUs (AMD EPYC).", "Together these used 75 vCPU-minutes."]}}